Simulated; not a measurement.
{"formula": "As2S3", "space_group": "P2_1/c", "property": "sound speeds, the Debye temperature, and rough estimates of the thermal conductivity", "method": {"name": "Christoffel's equation for sound, starting from the crystal as relaxed in PBE", "program": "dft", "run_in": "PBE", "by_quantity": ["Debye temperature, longitudinal speed of sound, transverse speed of sound: PBE, from the elastic constants"], "in_general": "The elastic constants, from strained cells in the ground state's own method, give the speeds and the Debye temperature. Cahill's model gives the conductivity of a glass, and Slack's formula a rough one for the crystal, with no scattering calculated and the anharmonicity guessed from Poisson's ratio. In our test on 51 measured crystals, with r²SCAN's elastic constants, Slack's was typically off by a factor of 2.6, either way. The ground state's own program gives the stresses. Our own scripts fit the elastic constants to them, and apply the published formulas.", "caveats": ["PBE has no long-range dispersion forces, so any speed that rests on contacts between neutral layers, chains or molecules is unsure."]}, "notes": ["PBE has no long-range dispersion forces, so any speed that rests on contacts between neutral layers, chains or molecules is unsure."], "caution": "Some of these results are doubtful; see the notes after them.", "values": {"longitudinal_sound_speed_of_a_polycrystal_in_km/s": 1.98, "shear_sound_speed_of_a_polycrystal_in_km/s": 1.15, "Debye_mean_of_the_sound_speeds_in_km/s": 0.88, "highest_sound_speed_in_any_direction_in_km/s": 3.88, "lowest_sound_speed_in_any_direction_in_km/s": 0.46, "acoustic_impedance_of_a_polycrystal_in_MRayl": 5.5, "Debye_temperature_from_the_elastic_constants_in_K": 85, "least_lattice_thermal_conductivity_at_300_K_by_Cahill's_model_in_W/(m_K)": 0.25, "lattice_thermal_conductivity_at_300_K_by_Slack's_formula_in_W/(m_K)": 0.1}, "structure": {"cell": {"a": 4.652, "b": 11.129, "c": 12.223, "beta": 112.09}, "sites": [["As", "4e", 0.0127, 0.3132, 0.229], ["As", "4e", 0.3076, 0.1799, 0.0232], ["S", "4e", 0.1151, 0.7334, 0.1216], ["S", "4e", 0.1024, 0.1303, 0.1616], ["S", "4e", 0.4675, 0.6394, 0.9077]], "relaxed_in": "PBE", "starting_structure": "a measured one from the Crystallography Open Database"}, "notes_on_the_results": {"notes": ["Sound, from the elastic constants by the DFT code's PBE: in a polycrystal 1.98 km/s lengthwise and 1.15 in shear, from a bulk modulus of 6.0 GPa, a shear modulus of 3.7 GPa and a density of 2.79 g/cm³. Its acoustic impedance is 5.5 MRayl.", "The three waves' speeds in km/s are 2.27, 2.00 and 0.47 along a; 1.05, 0.62 and 0.46 along b; 3.86, 1.96 and 0.62 along c. Over all directions they range from 0.46 to 3.88.", "Debye temperature: 85 K, from a mean speed of 0.88 km/s, which is over the single crystal's directions and weights the slowest waves most.", "Cahill's model gives 0.25 W/(m K) at 300 K for the conductivity that its lattice would have as a glass, which is roughly the least that it could have.", "Slack's formula gives 0.061 W/(m K) at 300 K, for 20 atoms in the primitive cell and a Grüneisen parameter of 1.48, which is only guessed from Poisson's ratio, 0.25. No scattering of phonons was calculated. That is under the value for a glass, so one of the two estimates has failed here."], "on_the_method": {"caveats": ["Its layers, chains or molecules are all but unbound in this functional, so its volume probably depends on where the relaxation stopped."]}}, "run_times": {"this_calculation": ["PBE relaxation in a fixed cell for the elastic constants, 9 runs (20 atoms, 32 k-points): from 6 s (1 step) to 81 s (12 steps) on 16 vCPUs, summing to 5.8 min."]}}